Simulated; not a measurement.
{"formula": "Ag2HgSiO4", "space_group": "Fmm2", "property": "lattice thermal conductivity", "of": {"temperature_K": 300}, "method": {"name": "harmonic phonons by finite displacements in r²SCAN", "program": "Our DFT code for the forces and phonopy 4.13 for the interpolation, with our own scripts for the force constants and sums", "known_error": "In our tests of r²SCAN, 11 of 136 crystals with a measured structure had an imaginary mode, and in 7 crystals whose lowest mode was at 20i to 73i cm⁻¹, VASP's lay within 9 cm⁻¹ of it."}, "notes": ["The electrons are smeared by 0.15 eV, which weakens any anomaly that comes from the Fermi surface.", "In a metal an imaginary mode can depend on the functional: in our test on a compound without moments, one of about 70i cm⁻¹ in r²SCAN was a real 75 in PBEsol.", "The k-points can move a metal's low modes far: in our tests a denser mesh raised one by half in one metal, and made a large imaginary one real in another.", "Wavevectors q are in the reciprocal axes of the conventional cell.", "The values leave out spin–orbit coupling.", "The remaining notes are on the crystal's structure and ground state.", "r²SCAN puts Cu's and Ag's filled d levels too high, so such a compound's gap is typically 0.8 to 1.5 eV too narrow, and can close."], "structure": {"cell": {"a": 6.554, "b": 6.69, "c": 10.486}, "sites": [["Ag", "8b", 0.25, 0.25, 0], ["Hg", "4a", 0, 0, 0.2172], ["Si", "4a", 0, 0, 0.7628], ["O", "8c", 0, 0.1924, 0.6644], ["O", "8d", 0.2049, 0, 0.8502]], "relaxed_in": "r²SCAN", "starting_structure": "a calculated one from the Alexandria database"}, "values": {"conductivity_W_per_m_K": null}, "ground_state": {"method": "r²SCAN", "program": "our DFT code", "energy_above_hull_meV_per_atom": 81, "magnetic_order": "none"}, "notes_on_the_results": {"notes": ["No conductivity was calculated, since the Boltzmann equation needs every phonon to be real.", "There are imaginary modes at 5 of the 5 wavevectors that were calculated. The lowest calculated mode is 33i cm⁻¹ at the zone-boundary point q = (0, 0, 1). It has 75% of its kinetic energy on Ag and 16% on Hg, and moves the atoms mostly along b. Ag moves furthest. So the crystal, as calculated, would distort at 0 K, unless zero-point motion prevents it. Heat can make such a structure stable, which harmonic phonons can't show.", "The remaining notes are on the crystal's structure and ground state.", "Spin–orbit coupling takes the ground state's density of states at the Fermi level from 0.00 to 0.03 per eV per atom."]}, "run_times": {"this_property": ["Our DFT code, r²SCAN single point, 126 runs: from 19 s (8 atoms, 960 k-points) to 3.8 min (16 atoms, 1,152 k-points) on 16 vCPUs, summing to 2.5 h.", "phonopy, phonon spectrum and thermal properties from given force constants (8 atoms): 1 s on 4 vCPUs (AMD EPYC).", "phonopy, phonon density of states from given force constants (8 atoms): 1 s on 4 vCPUs (AMD EPYC).", "Together these used 40 vCPU-hours."]}}